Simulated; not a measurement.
{"formula": "AcCmN2", "space_group": "R-3m", "property": "optical response and colour of a metal", "method": {"name": "r²SCAN", "program": "dft", "known_error": "In our tests on 21 metals, its reflectance near 633 nm missed the measured one by 4 percentage points in the median, but by 19 to 28 in copper, TiN and AuAl₂, and in an earlier test by 38 in VN."}, "notes": ["The spectrum is that of independent particles, without local fields or spin–orbit coupling. The free electrons' damping isn't calculated, but taken as 0.1 eV. The transitions between bands are smeared by 0.1 eV, and their lifetimes, which would smooth peaks and dips, are left out.", "A reflectance is a flat surface's at normal incidence, and the colour is that of its mirror reflection in daylight. They and ε are means over polarisations. The film is free-standing and has that mean ε, and the sunlight is AM1.5G. The sphere is far smaller than the wavelength, and a value for a range is a mean over photon energy.", "These are the figures of the magnetic order that is given, and can change much with that order. The plasma energy and colour can be far off if the moments are false. Correlation, which makes the electrons of a narrow f band heavier, is left out, so the real plasma energies are probably lower. r²SCAN misplaces the f levels of Cm, so the transitions from or to them are unreliable.", "The remaining notes are on the crystal's structure and ground state.", "Nearly all the compounds of Cm from which the hull is built are copies of like elements' compounds, so a missing competing phase is likelier than usual.", "r²SCAN can choose the wrong magnetic order in a metal."], "caution": "Some of these results are doubtful; see the notes after them.", "structure": {"cell": {"a": 3.727, "c": 18.411}, "sites": [["Ac", "3a", 0, 0, 0], ["Cm", "3b", 0, 0, 0.5], ["N", "6c", 0, 0, 0.2436]], "relaxed_in": "r²SCAN", "starting_structure": "a guess, made by putting other elements into another crystal's structure, with its cell estimated from like compounds, by learned potentials and a fit to DFT's volumes"}, "values": {"unscreened_plasma_energy_of_free_electrons_eV": null, "polarisation_of_plasmon_and_onset": "none, as they are those of the mean ε", "lowest_plasmon_eV": null, "interband_onset_eV": null, "reflectance_percent": {"450 nm": 24, "550 nm": 25, "633 nm": 25, "650 nm": 26}, "permittivity_at_633_nm": {"ε1": 6.4, "ε2": 4.9}, "interband_ε2": {"0.5 eV": 11, "0.75 eV": 7.8, "1 eV": 6.6, "1.25 eV": 6.3, "1.5 eV": 5.7, "2 eV": 4.8, "3 eV": 4.2, "5 eV": 5.4}, "colour_CIELAB": {"L*": 57, "a*": -1, "b*": 2, "C*": 2}, "sunlight_absorbed_by_an_opaque_piece_percent": 73, "daylight_through_a_10_nm_film_percent": 59, "width_of_hyperbolic_range_eV": 0.0, "absorption_of_a_small_sphere_in_water_um2_per_um3": {"400 to 700 nm": 11, "700 to 1350 nm": 5.9}, "mean_interband_ε2_from_800_to_2500_nm": 7.2}, "ground_state": {"method": "r²SCAN", "program": "dft", "energy_above_hull_meV_per_atom": 67, "magnetic_order": "ferromagnetic"}, "notes_on_the_results": {"notes": ["In this method it is a semimetal, whose few free carriers depend on how the Fermi level is smeared. Their plasma energy comes out about 0.8 eV (0.8 across c and 0.7 along c), which is too rough to count as a value, and the plasmon gets none either.", "Up to 8 eV, the mean ε₂ of the transitions between bands has a local peak of 6.1 at 5.2 eV. It is already over 1 at 0.3 eV, the lowest energy that is looked at, so no onset is given.", "The absorption of a small sphere of it in water has no strong, clear peak between 0.5 and 5 eV, but rises to 25 μm² per μm³ by 5 eV. The sphere's plasmon needs ε₁ near −3.5 and a small ε₂.", "The remaining notes are on the crystal's structure and ground state.", "The ground state's bands, in r²SCAN, touch or overlap only slightly, and that functional can close a real gap."]}, "run_times": {"this_property": ["r²SCAN single point with independent-particle optics (4 atoms, 3,136 k-points, 47 empty bands, k·p interpolation between the k-points, spin-polarised): 9.9 min on 16 vCPUs (Intel Xeon)."]}}